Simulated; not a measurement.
{"material": "amorphous SiO₂/largely crystalline HfO₂ with an oxide layer of 75% Sn and 25% Sr", "family": "dipole layers between amorphous silica and largely crystalline hafnia", "design": {"dopant": "Sr", "codopant": "Sn", "share": 75}, "added_cations_1e14_per_cm2": {"Sn": 5.44, "Sr": 1.81}, "method": "Learned potentials made this structure. NEP89 quenched the two films, and PET-MAD relaxed them, and then, with every mass set to 25 u, melted the middle of the stack at 5000 K, held it at 3200 K for 4.5 ps, cooled it to 1400 K in 9 ps and then to 100 K, and relaxed it. r²SCAN at 500 eV (PAW, Γ point, dipole correction) then relaxed it for up to 12 steps, towards 0.12 eV/Å. Atoms tagged 0 stayed where the potentials put them, and those tagged 2 moved as one body. The undoped stacks' and crystalline oxides' values were calculated beforehand in the DFT code, with the same PAW files. A threshold shift is the vacuum step of a blank, which is the same stack with a layer of HfO₂, less this stack's.", "check_against_measurements": "This method missed its check: for six elements, differences between mean shifts were 0.32 V off, where 0.25 was allowed and predicting no change gives 0.44. That supports a large change's direction, and not its size. The other quantities are unchecked. No measured shift was compared for Sn. Measured with Sr alone, in other stacks: the most negative of five caps of unknown dose (Kirsch et al., Applied Physics Letters, 2008), whose shifts were 0.25 to 0.6 V in size (Sivasubramani et al., VLSI Symposium 2007).", "limits": "There is no silicon channel, gate metal or fixed charge, and the layer was put at the interface by hand. The potentials have no explicit long-range electrostatics. PET-MAD's energies favour large dipoles more than r²SCAN's do, so it probably exaggerates differences between layers. The slab's free faces can set its gap. The melt's height is fixed by an assumed volume for each oxide, which the added thickness mostly repeats.", "note": "This is one small glass. Its step scatters from glass to glass by 0.6 to 1.2 V, depending on the layer, so only the mean of many is a prediction. A state's shares are as the DFT code divides it among the atoms, and another division would give other shares.", "zero_of_the_shifts": "The blank only adds HfO₂ to HfO₂, which should shift nothing, yet its vacuum step lies 0.26 ± 0.05 V from that of the stack with no layer, for an unknown cause. So the zero of these shifts is unsure by about that much, and those from the blank were mostly more negative than the measured ones.", "threshold_shift_of_all_cells_V": {"mean": -0.288, "standard_error": 0.073, "cells": 123, "mean_from_the_stack_with_no_layer": -0.022}, "r2SCAN": {"vacuum_step_hafnia_less_silica_eV": -1.497, "slab_gap_eV": 2.411, "highest_filled_state_shares": {"Si": 0.04, "O": 0.94, "Hf": 0.0, "Sn": 0.0, "Sr": 0.02}, "lowest_empty_state_shares": {"Si": 0.02, "O": 0.56, "Hf": 0.09, "Sn": 0.32, "Sr": 0.01}, "threshold_shift_V": -0.415, "largest_force_left_eV_per_angstrom": 0.105, "dopants": {"Sn": {"effective_coordination_number": 4.89, "oxygen_bond_angstrom": 2.018, "share_of_its_oxygens_on_Si": 0.56, "share_of_its_oxygens_on_Hf": 0.4}, "Sr": {"effective_coordination_number": 4.62, "oxygen_bond_angstrom": 2.495, "share_of_its_oxygens_on_Si": 0.91, "share_of_its_oxygens_on_Hf": 0.36}}, "Si_O_Si_bridges": 36, "oxygens_on_one_Si": 25, "O_O_bonds": 0}, "structure_from_the_learned_potentials": {"cell_angstrom": [10.5, 10.5, 29.0], "elements": "Si Si O O O O Si Si O Si Si Si O O Si O O O O O Si Si Si O Si Si O O Si Si O Si O O O O O Si Si O O O O O O O O O O O Si O Si O O O Si O O O Si O O O O O O O O Si Si O O O O O O O O Hf Hf O Hf Hf O O Hf O O Hf Hf O O O Hf O O O O O O O Hf O O Hf Hf Hf Hf O O Hf Hf O O O Hf Hf O O O O O O Hf O O Hf Hf O O O O Hf O O Hf O O O Hf O Hf O O Sn O Sr O O O O O Sn Sn O Sr O Sn Sn O O O Sn O O", "tags": "0101000101110111110101010110000011101111000110111011010110100001100110101222221122222221122112121212111111122221122122211121221212122111112211111111111111111111111111", "positions_angstrom": [[0.085, 1.847, 6.184], [1.323, 7.042, 9.821], [5.733, 1.923, 8.847], [2.544, 1.814, 11.179], [9.48, 2.924, 5.553], [9.494, 8.159, 6.124], [8.336, 3.964, 6.18], [6.91, 6.268, 14.604], [6.788, 7.422, 5.895], [3.525, 3.082, 11.19], [6.885, 1.038, 9.558], [2.917, 0.458, 11.99], [6.843, 3.628, 5.606], [7.614, 3.362, 11.796], [2.638, 5.64, 11.992], [5.048, 2.916, 11.633], [4.022, 6.461, 11.867], [8.76, 1.555, 14.317], [8.656, 5.58, 6.076], [8.243, 4.607, 18.298], [0.212, 9.227, 6.476], [8.842, 4.25, 11.194], [4.4, 2.756, 8.452], [1.449, 10.338, 12.265], [8.275, 7.118, 6.556], [8.765, 6.866, 9.624], [8.789, 9.47, 13.076], [4.267, 8.167, 5.113], [3.259, 9.254, 5.863], [3.869, 7.798, 8.232], [1.657, 8.867, 5.752], [5.261, 3.991, 5.867], [6.705, 1.025, 11.207], [8.219, 5.489, 10.316], [7.764, 6.858, 13.335], [4.216, 2.88, 5.242], [7.634, 0.092, 18.09], [4.461, 9.358, 19.11], [4.668, 7.466, 12.962], [3.616, 3.503, 9.634], [1.594, 2.156, 5.635], [10.28, 0.24, 5.988], [2.362, 7.375, 8.66], [4.844, 7.787, 9.495], [1.812, 5.713, 10.624], [8.092, 7.309, 8.177], [8.409, 1.426, 9.14], [3.748, 10.089, 10.912], [6.205, 1.996, 13.754], [3.715, 9.208, 7.434], [6.426, 2.328, 12.19], [8.561, 7.97, 10.882], [5.203, 6.975, 5.792], [8.349, 7.807, 18.158], [8.313, 3.641, 7.761], [10.17, 7.306, 12.97], [8.71, 7.95, 12.569], [0.012, 2.103, 7.786], [10.335, 6.679, 9.299], [4.516, 6.73, 7.232], [3.172, 1.799, 5.912], [5.078, 5.465, 5.167], [3.427, 1.845, 7.523], [9.806, 4.618, 12.407], [9.725, 3.403, 10.066], [3.462, 0.288, 5.356], [4.916, 3.97, 7.479], [5.8, 2.819, 19.18], [6.685, 9.971, 9.257], [9.313, 2.744, 8.654], [1.826, 0.12, 16.744], [0.502, 9.185, 8.094], [3.218, 10.194, 16.034], [4.354, 4.318, 22.074], [1.877, 2.563, 23.832], [4.686, 6.068, 23.886], [9.936, 2.561, 23.886], [1.877, 6.066, 23.832], [5.649, 9.369, 20.295], [9.481, 6.094, 17.636], [3.243, 9.565, 22.359], [7.126, 9.567, 23.83], [5.831, 7.814, 23.46], [0.58, 4.31, 23.461], [4.354, 0.816, 22.075], [1.826, 7.816, 21.873], [0.579, 7.812, 23.46], [9.853, 6.124, 15.736], [8.251, 9.571, 20.231], [0.582, 0.811, 23.462], [8.494, 9.564, 22.359], [3.094, 9.747, 20.203], [5.763, 6.072, 19.572], [9.606, 0.813, 22.074], [4.293, 2.285, 17.938], [7.076, 7.812, 21.873], [1.261, 8.221, 10.932], [1.877, 9.563, 23.832], [5.736, 8.496, 18.063], [7.128, 6.067, 23.833], [8.129, 2.467, 20.149], [3.408, 8.233, 18.446], [6.875, 4.504, 19.801], [7.256, 4.701, 14.854], [8.794, 2.549, 16.785], [1.842, 7.903, 19.689], [9.437, 2.831, 18.598], [3.242, 6.068, 22.359], [5.829, 0.814, 23.461], [4.685, 9.564, 23.886], [7.124, 2.563, 23.831], [4.651, 0.908, 15.04], [9.612, 9.556, 18.472], [9.937, 6.062, 23.884], [1.826, 4.315, 21.876], [1.848, 6.274, 13.285], [8.493, 2.561, 22.36], [8.493, 6.062, 22.358], [4.683, 2.568, 23.887], [2.344, 1.155, 18.006], [3.077, 2.537, 20.149], [0.423, 4.181, 17.861], [9.604, 4.31, 22.075], [4.854, 0.412, 18.604], [3.243, 2.567, 22.359], [7.076, 0.814, 21.874], [10.171, 0.952, 18.65], [5.828, 4.316, 23.462], [7.494, 2.725, 15.359], [7.074, 4.316, 21.876], [8.234, 6.124, 20.318], [1.826, 0.817, 21.874], [9.604, 7.813, 22.072], [6.944, 7.705, 19.771], [0.428, 6.951, 18.65], [2.63, 6.029, 20.202], [6.735, 0.692, 19.736], [0.863, 1.201, 15.917], [4.355, 7.816, 22.072], [9.936, 9.562, 23.886], [1.409, 0.881, 19.842], [3.452, 2.367, 15.937], [1.957, 4.175, 19.645], [5.791, 9.79, 15.416], [0.998, 9.443, 17.463], [7.122, 9.064, 16.682], [3.451, 8.341, 13.601], [0.062, 10.25, 10.033], [7.025, 7.147, 15.947], [2.892, 4.095, 12.256], [5.849, 2.064, 16.412], [3.765, 0.789, 13.297], [0.524, 2.776, 20.031], [5.454, 9.235, 10.584], [9.78, 10.447, 14.657], [5.82, 8.388, 12.295], [4.069, 7.894, 16.134], [5.313, 6.551, 14.164], [1.624, 3.154, 16.347], [1.471, 8.424, 12.975], [0.833, 9.228, 14.664], [9.027, 9.514, 16.265], [0.511, 9.482, 20.021], [0.037, 5.51, 13.993], [2.977, 3.91, 17.87], [1.046, 3.997, 14.725]]}, "structure_after_r2SCAN": {"cell_angstrom": [10.5, 10.5, 29.0], "elements": "Si Si O O O O Si Si O Si Si Si O O Si O O O O O Si Si Si O Si Si O O Si Si O Si O O O O O Si Si O O O O O O O O O O O Si O Si O O O Si O O O Si O O O O O O O O Si Si O O O O O O O O Hf Hf O Hf Hf O O Hf O O Hf Hf O O O Hf O O O O O O O Hf O O Hf Hf Hf Hf O O Hf Hf O O O Hf Hf O O O O O O Hf O O Hf Hf O O O O Hf O O Hf O O O Hf O Hf O O Sn O Sr O O O O O Sn Sn O Sr O Sn Sn O O O Sn O O", "tags": "0101000101110111110101010110000011101111000110111011010110100001100110101222221122222221122112121212111111122221122122211121221212122111112211111111111111111111111111", "positions_angstrom": [[0.085, 1.847, 6.184], [1.324, 7.062, 9.818], [5.733, 1.923, 8.847], [2.515, 1.867, 11.152], [9.48, 2.924, 5.553], [9.494, 8.159, 6.124], [8.336, 3.964, 6.18], [6.987, 6.368, 14.494], [6.788, 7.422, 5.895], [3.528, 3.113, 11.16], [6.899, 1.025, 9.504], [2.947, 0.507, 11.923], [6.843, 3.628, 5.606], [7.617, 3.353, 11.662], [2.683, 5.668, 11.971], [5.053, 2.898, 11.568], [4.065, 6.481, 11.796], [8.884, 1.659, 14.135], [8.656, 5.58, 6.076], [8.336, 4.723, 18.105], [0.212, 9.227, 6.476], [8.851, 4.274, 11.142], [4.4, 2.756, 8.452], [1.494, 10.382, 12.251], [8.275, 7.118, 6.556], [8.784, 6.892, 9.604], [8.941, 9.562, 12.944], [4.267, 8.167, 5.113], [3.259, 9.254, 5.863], [3.869, 7.798, 8.232], [1.657, 8.867, 5.752], [5.261, 3.991, 5.867], [6.7, 0.983, 11.151], [8.227, 5.522, 10.295], [7.824, 6.974, 13.235], [4.216, 2.88, 5.242], [7.726, 0.249, 17.905], [4.576, 9.529, 18.919], [4.721, 7.502, 12.864], [3.605, 3.533, 9.607], [1.594, 2.156, 5.635], [10.28, 0.24, 5.988], [2.362, 7.375, 8.66], [4.848, 7.797, 9.487], [1.802, 5.738, 10.641], [8.092, 7.309, 8.177], [8.425, 1.429, 9.136], [3.731, 10.158, 10.787], [6.295, 2.034, 13.658], [3.715, 9.208, 7.434], [6.448, 2.324, 12.084], [8.596, 8.024, 10.816], [5.203, 6.975, 5.792], [8.452, 7.974, 17.971], [8.313, 3.641, 7.761], [10.237, 7.344, 12.876], [8.798, 8.034, 12.479], [0.012, 2.103, 7.786], [10.349, 6.678, 9.29], [4.516, 6.73, 7.232], [3.172, 1.799, 5.912], [5.078, 5.465, 5.167], [3.427, 1.845, 7.523], [9.761, 4.629, 12.398], [9.759, 3.429, 10.039], [3.462, 0.288, 5.356], [4.916, 3.97, 7.479], [5.908, 2.988, 19.002], [6.684, 9.972, 9.159], [9.313, 2.744, 8.654], [1.949, 0.221, 16.584], [0.502, 9.185, 8.094], [3.354, 10.305, 15.909], [4.474, 4.493, 21.861], [1.997, 2.737, 23.619], [4.806, 6.242, 23.673], [10.056, 2.735, 23.674], [1.997, 6.24, 23.62], [5.748, 9.541, 20.115], [9.554, 6.241, 17.522], [3.363, 9.739, 22.146], [7.246, 9.741, 23.618], [5.951, 7.988, 23.248], [0.7, 4.485, 23.248], [4.474, 0.99, 21.862], [1.946, 7.99, 21.66], [0.699, 7.986, 23.247], [9.926, 6.248, 15.627], [8.359, 9.744, 20.032], [0.702, 0.986, 23.249], [8.614, 9.738, 22.146], [3.199, 9.939, 19.986], [5.879, 6.241, 19.368], [9.726, 0.987, 21.861], [4.402, 2.459, 17.773], [7.196, 7.986, 21.66], [1.298, 8.272, 10.896], [1.997, 9.738, 23.619], [5.856, 8.678, 17.886], [7.248, 6.241, 23.62], [8.239, 2.628, 19.954], [3.549, 8.37, 18.288], [6.977, 4.666, 19.602], [7.356, 4.804, 14.73], [8.932, 2.669, 16.597], [1.945, 8.07, 19.487], [9.553, 2.978, 18.418], [3.362, 6.242, 22.146], [5.949, 0.988, 23.248], [4.805, 9.739, 23.673], [7.244, 2.738, 23.618], [4.772, 1.019, 14.903], [9.709, 9.721, 18.319], [10.057, 6.236, 23.671], [1.946, 4.489, 21.663], [1.913, 6.317, 13.268], [8.613, 2.736, 22.147], [8.613, 6.237, 22.146], [4.803, 2.742, 23.674], [2.424, 1.344, 17.797], [3.2, 2.719, 19.927], [0.53, 4.32, 17.701], [9.724, 4.484, 21.862], [4.954, 0.585, 18.412], [3.363, 2.741, 22.146], [7.196, 0.988, 21.662], [10.284, 1.104, 18.451], [5.948, 4.49, 23.249], [7.616, 2.822, 15.202], [7.194, 4.49, 21.663], [8.366, 6.296, 20.083], [1.946, 0.991, 21.661], [9.724, 7.988, 21.859], [7.04, 7.872, 19.577], [0.517, 7.08, 18.516], [2.743, 6.199, 19.992], [6.836, 0.877, 19.54], [0.988, 1.268, 15.714], [4.475, 7.991, 21.859], [10.056, 9.736, 23.673], [1.512, 1.03, 19.65], [3.572, 2.51, 15.749], [2.052, 4.347, 19.446], [5.92, 9.898, 15.243], [1.152, 9.571, 17.375], [7.253, 9.203, 16.51], [3.516, 8.384, 13.508], [0.21, 10.36, 9.98], [7.095, 7.267, 15.824], [2.948, 4.129, 12.252], [5.969, 2.198, 16.266], [3.866, 0.822, 13.178], [0.634, 2.926, 19.854], [5.445, 9.294, 10.506], [9.932, 10.572, 14.5], [5.852, 8.446, 12.197], [4.225, 8.011, 15.995], [5.388, 6.605, 14.063], [1.733, 3.219, 16.208], [1.536, 8.456, 12.927], [0.918, 9.265, 14.61], [9.149, 9.681, 16.114], [0.606, 9.646, 19.87], [0.071, 5.566, 13.907], [3.071, 4.074, 17.666], [1.065, 4.043, 14.619]]}, "run_times": ["melt and quench of 2 cells with the learned potential PET-MAD, 64 runs (166 atoms): 2,169 to 5,450 s each on 4 vCPUs (AMD EPYC, Intel Xeon).", "r²SCAN relaxation, 127 runs (166 atoms): 110 to 1,096 s each on 16 vCPUs (AMD EPYC, Intel Xeon).", "HSE06 single point, 4 runs (166 atoms): 696 to 1,161 s each on 16 vCPUs (Intel Xeon)."]}